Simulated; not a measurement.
{"formula": "V12IrSi3", "space_group": "Pmmm", "property": "electric field gradients and quadrupole couplings", "method": {"name": "r²SCAN", "program": "dft", "known_error": "These runs use's own PAW data, which differ from the ground state's."}, "notes": ["The gradients are for atoms at rest. Vzz is the tensor's principal value of largest size. A coupling is the size of eQVzz/h, for the isotope's tabulated quadrupole moment Q (Stone, IAEA, INDC(NDS)-0833, 2021). A site's number counts its element's sites in the structure's order.", "Spin–orbit coupling is left out, which can move the gradients at and beside Ir. In our tests it moved some heavy elements' by next to nothing, and Bi's in Bi₂Se₃ by over half."], "caution": "Some of these results are doubtful; see the notes after them.", "values": {"sites": {"V1": {"Vzz_1e21_V_per_m2": -2.69, "asymmetry": 0.93, "isotope": "51V", "quadrupole_coupling_size_MHz": 3.38, "highest_NQR_line_MHz": 0.658}, "V2": {"Vzz_1e21_V_per_m2": 3.15, "asymmetry": 0.23, "isotope": "51V", "quadrupole_coupling_size_MHz": 3.96, "highest_NQR_line_MHz": 0.843}, "V3": {"Vzz_1e21_V_per_m2": -3.5, "asymmetry": 0.75, "isotope": "51V", "quadrupole_coupling_size_MHz": 4.4, "highest_NQR_line_MHz": 0.887}, "V4": {"Vzz_1e21_V_per_m2": -0.79, "asymmetry": 0.55, "isotope": "51V", "quadrupole_coupling_size_MHz": 0.997, "highest_NQR_line_MHz": 0.207}, "V5": {"Vzz_1e21_V_per_m2": 2.16, "asymmetry": 0.69, "isotope": "51V", "quadrupole_coupling_size_MHz": 2.72, "highest_NQR_line_MHz": 0.553}, "Ir": {"Vzz_1e21_V_per_m2": -5.38, "asymmetry": 0.84, "Vzz_axis": "along b", "isotope": "191Ir", "quadrupole_coupling_size_MHz": 106, "highest_NQR_line_MHz": 59.0}, "Si1": {"Vzz_1e21_V_per_m2": 0.42, "asymmetry": 0.54}, "Si2": {"Vzz_1e21_V_per_m2": 0.04, "asymmetry": 0.55}}}, "structure": {"cell": {"a": 4.695, "b": 4.696, "c": 9.399}, "sites": [["V", "2m", 0, 0.2489, 0], ["V", "2n", 0, 0.2467, 0.5], ["V", "2s", 0.5, 0, 0.1211], ["V", "2s", 0.5, 0, 0.3703], ["V", "4x", 0.2488, 0.5, 0.2524], ["Ir", "1f", 0.5, 0.5, 0], ["Si", "1h", 0.5, 0.5, 0.5], ["Si", "2q", 0, 0, 0.2521]], "relaxed_in": "r²SCAN", "starting_structure": "a calculated one from the Alexandria database"}, "ground_state": {"method": "r²SCAN", "program": "dft", "energy_above_hull_meV_per_atom": 3, "magnetic_order": "none"}, "notes_on_the_results": {"notes": ["By Löwdin's projections in the DFT code, Ir's d orbitals hold 7.86 electrons, and dxy + dx²−y² − (dxz + dyz)/2 − dz² is −0.01, with z along the axis of Vzz. These counts move charge from anions to cations, so they compare only between sites with like neighbours, and to about 0.03 electron. A positive imbalance makes Vzz more positive, but uneven p orbitals, which aren't counted, often outweigh it.", "The gradient at Ir is less sure than the known error says.", "At V1, V2, V3, V4, V5, Si1 and Si2, a coarser mesh of k-points may change the gradient by up to a quarter, or by 0.04 × 10²¹ V/m² where it is small.", "Where the asymmetry is near 1, Vzz's sign and axis say little."]}, "run_times": {"this_property": ["r²SCAN single point with electric field gradients (16 atoms, 900 k-points): 2.6 min on 4 vCPUs (Intel Xeon).", "r²SCAN single point with electric field gradients on a coarser k-mesh as a check (16 atoms, 448 k-points): 42 s on 4 vCPUs (Intel Xeon).", "r²SCAN single point (16 atoms, 448 k-points): 20 s on 16 vCPUs (AMD EPYC).", "Together these used 18 vCPU-minutes."]}}